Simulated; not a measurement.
{"material": "amorphous GaScO₃ on 4H-SiC", "family": "amorphous insulators on GaN and silicon carbide", "design": {"channel": "4H-SiC", "host": "Ga", "guest": "Sc", "share": 0.5, "nitrogen": 0}, "what": "one cell of amorphous GaScO₃", "formula": "Ga23Sc23O69", "method": "Quenched from the melt with the learned potential PET-MAD, which also gave the vibrations, and relaxed with its cell in r²SCAN (our DFT code). The gap with vibrations is from one snapshot, so its difference from the gap at rest is noisy. A gap is at Γ. It passes over one filled level for every 20 anions, and up to as many empty ones that are spread over fewer than ten atoms. The optical permittivity is from r²SCAN in VASP.", "check_against_measurements": {"summary": "Barriers for holes were compared with 18 photoemission values from three groups, mostly of simple oxides on GaN. A change of insulator within one group's values was 0.63 eV off, against 1.03 eV for predicting no change, but among the metal oxides alone it was hardly better than predicting no change. Barriers for electrons failed the same check (1.6 eV off, no better than no change), and oxynitrides, the interface's own dipole and the other properties are unchecked.", "properties": {"barrier for holes": {"bar": "missed, with an error in a change of 0.63 eV, where 0.5 was allowed and predicting no change gives 1.03", "least_change_taken_as_resolved": "0.65 eV"}}, "failed": {"barrier for electrons": "an error in a change of 1.63 eV, against a bar of 0.50 and 1.60 for predicting no change"}}, "known_limit": "Against 12 measured cases on GaN and SiC, ten of this method's conduction edges were within about 0.8 eV, as often high as low. MgO's was about 3 eV too low, and that of an oxide of Al and Ti 1.5 eV too high. So a change in the barrier for electrons between insulators was no better than predicting none.", "caveats": ["By our own rule, a cell is partly crystallised if its cations' strongest Bragg peak is over half a perfect crystal's. Glassy ones have 0.15 to 0.4 of it, and some lie between.", "The hybrid's gaps of these glasses can miss those of real films by about 2 eV either way. Silica's is 9.9 eV against a measured 8.9 (Afanas'ev and Stesmans, 2000), and MgO's barriers on GaN are 2.3 eV for holes and 0.1 for electrons, against a measured 1.2 and 2.8 (Supardan and colleagues, 2019)."], "quench_ps": 15.0, "partly_crystallised": false, "density_g_cm3": 4.379, "optical_permittivity_zz": 3.775, "gap_ev": {"r2scan": 3.788, "hse06": 4.885, "dielectric_dependent_pbe0": 5.772, "dielectric_dependent_pbe0_with_vibrations": 5.468}, "cations": {"Ga": {"anions_around": 4.435, "median_bond_angstrom": 1.868}, "Sc": {"anions_around": 5.913, "median_bond_angstrom": 2.113}}, "largest_force_left_ev_angstrom": 0.056, "structure_from_learned_potential": {"lattice_angstrom": [[11.26, 0.0, 0.0], [0.0, 11.26, 0.0], [0.0, 0.0, 11.26]], "sites_fractional": [["O", 0.7372, 0.2548, 0.6794], ["Sc", 0.5272, 0.9007, 0.9266], ["Sc", 0.7512, 0.3491, 0.0813], ["O", 0.1399, 0.1921, 0.056], ["O", 0.0571, 0.5662, 0.584], ["O", 0.3996, 0.8217, 0.8353], ["O", 0.7557, 0.2085, 0.1944], ["Ga", 0.7377, 0.8459, 0.3525], ["O", 0.3105, 0.223, 0.8548], ["O", 0.1569, 0.4059, 0.2515], ["O", 0.6827, 0.9642, 0.0108], ["O", 0.884, 0.9471, 0.4104], ["O", 0.577, 0.6093, 0.7633], ["O", 0.2767, 0.6614, 0.4524], ["O", 0.5169, 0.0727, 0.2073], ["Sc", 0.73, 0.3327, 0.3445], ["Sc", 0.3786, 0.3752, 0.7621], ["O", 0.2354, 0.9772, 0.7426], ["O", 0.1906, 0.4088, 0.7549], ["Sc", 0.1461, 0.2698, 0.8836], ["Ga", 0.656, 0.0918, 0.123], ["Ga", 0.8407, 0.0986, 0.3299], ["Sc", 0.887, 0.6231, 0.2159], ["Sc", 0.6338, 0.2445, 0.8352], ["Ga", 0.3689, 0.6482, 0.0368], ["O", 0.6105, 0.2177, 0.0197], ["Ga", 0.0802, 0.4143, 0.6321], ["Ga", 0.7219, 0.6744, 0.7328], ["Ga", 0.2095, 0.3282, 0.123], ["O", 0.5873, 0.7823, 0.2902], ["O", 0.487, 0.7658, 0.0476], ["O", 0.7718, 0.6189, 0.8843], ["O", 0.9961, 0.6488, 0.0671], ["O", 0.2205, 0.7008, 0.7411], ["O", 0.7622, 0.7739, 0.6069], ["Ga", 0.1078, 0.7726, 0.105], ["O", 0.1489, 0.9121, 0.017], ["O", 0.1277, 0.9875, 0.2572], ["O", 0.219, 0.6991, 0.9921], ["Sc", 0.0055, 0.3723, 0.3478], ["O", 0.9548, 0.2131, 0.3198], ["Ga", 0.5282, 0.9947, 0.3535], ["O", 0.0006, 0.5818, 0.8422], ["O", 0.3842, 0.5646, 0.8902], ["Ga", 0.6149, 0.8804, 0.6226], ["O", 0.0014, 0.0458, 0.6079], ["O", 0.1784, 0.4172, 0.9876], ["O", 0.374, 0.357, 0.4145], ["Sc", 0.898, 0.1568, 0.7066], ["Ga", 0.1001, 0.0424, 0.1066], ["Ga", 0.6109, 0.7161, 0.1438], ["Ga", 0.4949, 0.4984, 0.2321], ["O", 0.6402, 0.9304, 0.4584], ["O", 0.8021, 0.537, 0.6616], ["O", 0.7499, 0.9799, 0.2386], ["Sc", 0.8389, 0.8985, 0.0933], ["O", 0.9486, 0.3451, 0.7038], ["Ga", 0.1603, 0.0289, 0.6083], ["Sc", 0.6057, 0.1693, 0.561], ["O", 0.3908, 0.9053, 0.3564], ["O", 0.7978, 0.9941, 0.679], ["Sc", 0.5787, 0.5207, 0.9157], ["Sc", 0.9004, 0.6158, 0.5012], ["O", 0.4905, 0.768, 0.5863], ["O", 0.9648, 0.8289, 0.1961], ["Sc", 0.3897, 0.0918, 0.7352], ["Ga", 0.7719, 0.9522, 0.8416], ["O", 0.2647, 0.1579, 0.5989], ["O", 0.9966, 0.7816, 0.5309], ["O", 0.0218, 0.1513, 0.8378], ["O", 0.1793, 0.9221, 0.4821], ["O", 0.8177, 0.7036, 0.365], ["Sc", 0.2001, 0.5814, 0.3062], ["O", 0.9046, 0.3298, 0.984], ["Ga", 0.8941, 0.9106, 0.5741], ["O", 0.5393, 0.0242, 0.6584], ["Sc", 0.2311, 0.8465, 0.8594], ["O", 0.0144, 0.5741, 0.3436], ["O", 0.7425, 0.1775, 0.438], ["Sc", 0.0424, 0.8559, 0.3511], ["O", 0.2734, 0.1586, 0.3372], ["O", 0.8888, 0.8538, 0.9137], ["O", 0.3669, 0.276, 0.1195], ["Sc", 0.4159, 0.6711, 0.7247], ["O", 0.9367, 0.0552, 0.0785], ["Sc", 0.1739, 0.5569, 0.8781], ["O", 0.8561, 0.4241, 0.4578], ["O", 0.4929, 0.3601, 0.8974], ["Ga", 0.4775, 0.4538, 0.4982], ["O", 0.7678, 0.7304, 0.1146], ["Sc", 0.4436, 0.7388, 0.4182], ["O", 0.4928, 0.2465, 0.6972], ["O", 0.5848, 0.5527, 0.1007], ["O", 0.6223, 0.3726, 0.5055], ["O", 0.4045, 0.5007, 0.6354], ["O", 0.6478, 0.8478, 0.7985], ["Ga", 0.258, 0.9977, 0.3554], ["Ga", 0.4357, 0.219, 0.9828], ["Sc", 0.1577, 0.7093, 0.5754], ["Ga", 0.7661, 0.3924, 0.5927], ["O", 0.505, 0.5689, 0.3822], ["Ga", 0.9083, 0.6903, 0.9356], ["O", 0.8189, 0.4496, 0.2145], ["O", 0.1727, 0.7447, 0.252], ["Sc", 0.4399, 0.2294, 0.2843], ["O", 0.4679, 0.0703, 0.9049], ["O", 0.4949, 0.138, 0.4301], ["O", 0.5701, 0.3563, 0.2544], ["Sc", 0.8734, 0.455, 0.8313], ["Ga", 0.9181, 0.1682, 0.9654], ["O", 0.7106, 0.398, 0.8944], ["O", 0.117, 0.3383, 0.4929], ["Ga", 0.2559, 0.2563, 0.4683], ["O", 0.3524, 0.5662, 0.1803], ["O", 0.7885, 0.1218, 0.8661]]}, "structure_after_r2scan": {"lattice_angstrom": [[11.51, -0.007, 0.239], [-0.007, 10.955, -0.048], [0.239, -0.048, 11.257]], "sites_fractional": [["O", 0.7362, 0.2519, 0.6757], ["Sc", 0.5296, 0.9018, 0.9278], ["Sc", 0.7349, 0.3606, 0.0784], ["O", 0.1429, 0.1934, 0.0603], ["O", 0.0598, 0.5666, 0.5813], ["O", 0.3997, 0.8313, 0.8393], ["O", 0.7564, 0.2129, 0.1872], ["Ga", 0.7386, 0.8451, 0.3547], ["O", 0.3139, 0.2189, 0.8589], ["O", 0.1614, 0.4029, 0.2585], ["O", 0.6848, 0.9613, 0.0129], ["O", 0.882, 0.9489, 0.4121], ["O", 0.5777, 0.6109, 0.7593], ["O", 0.2742, 0.662, 0.4531], ["O", 0.5183, 0.065, 0.2021], ["Sc", 0.7272, 0.3394, 0.3386], ["Sc", 0.3783, 0.3755, 0.7634], ["O", 0.2344, 0.9773, 0.7424], ["O", 0.1892, 0.4075, 0.7581], ["Sc", 0.1508, 0.2652, 0.888], ["Ga", 0.657, 0.0955, 0.121], ["Ga", 0.8408, 0.0992, 0.325], ["Sc", 0.8884, 0.6209, 0.216], ["Sc", 0.6313, 0.2371, 0.8326], ["Ga", 0.3681, 0.6462, 0.0366], ["O", 0.6072, 0.2238, 0.0231], ["Ga", 0.0835, 0.4145, 0.6375], ["Ga", 0.7218, 0.6766, 0.7322], ["Ga", 0.2147, 0.3297, 0.1249], ["O", 0.5894, 0.7873, 0.2865], ["O", 0.4945, 0.7568, 0.0432], ["O", 0.7708, 0.6221, 0.8813], ["O", 0.9976, 0.6479, 0.0604], ["O", 0.2211, 0.7014, 0.7451], ["O", 0.7573, 0.7766, 0.6026], ["Ga", 0.1049, 0.7712, 0.1055], ["O", 0.1435, 0.9147, 0.0195], ["O", 0.127, 0.9883, 0.2625], ["O", 0.2229, 0.6985, 0.9959], ["Sc", 0.0119, 0.3638, 0.3577], ["O", 0.9602, 0.2067, 0.3104], ["Ga", 0.5295, 0.9833, 0.346], ["O", 0.9978, 0.5802, 0.8388], ["O", 0.3875, 0.5635, 0.889], ["Ga", 0.614, 0.8756, 0.6195], ["O", 0.0057, 0.0493, 0.6084], ["O", 0.1816, 0.4188, 0.991], ["O", 0.3756, 0.3575, 0.4153], ["Sc", 0.9011, 0.1599, 0.7121], ["Ga", 0.0934, 0.0461, 0.1151], ["Ga", 0.616, 0.7137, 0.1399], ["Ga", 0.4928, 0.4956, 0.2297], ["O", 0.6376, 0.932, 0.4577], ["O", 0.803, 0.5374, 0.6582], ["O", 0.7517, 0.9789, 0.2398], ["Sc", 0.8414, 0.9, 0.0944], ["O", 0.9492, 0.3454, 0.7022], ["Ga", 0.1613, 0.0308, 0.6116], ["Sc", 0.6056, 0.1657, 0.5541], ["O", 0.3889, 0.8999, 0.3534], ["O", 0.8048, 0.9969, 0.6859], ["Sc", 0.5764, 0.5222, 0.9111], ["Sc", 0.9041, 0.6127, 0.4994], ["O", 0.4875, 0.768, 0.5863], ["O", 0.9626, 0.8301, 0.198], ["Sc", 0.3918, 0.0893, 0.7335], ["Ga", 0.7721, 0.9521, 0.8461], ["O", 0.2682, 0.1592, 0.6028], ["O", 0.9944, 0.7818, 0.5324], ["O", 0.0201, 0.1566, 0.8437], ["O", 0.1795, 0.916, 0.4861], ["O", 0.8179, 0.7015, 0.3667], ["Sc", 0.1991, 0.5806, 0.3098], ["O", 0.894, 0.3418, 0.983], ["Ga", 0.895, 0.9144, 0.5744], ["O", 0.5444, 0.0231, 0.6602], ["Sc", 0.2317, 0.8495, 0.8635], ["O", 0.0118, 0.57, 0.3418], ["O", 0.7424, 0.1818, 0.4317], ["Sc", 0.0376, 0.8553, 0.3524], ["O", 0.2773, 0.1544, 0.34], ["O", 0.8893, 0.8566, 0.9124], ["O", 0.3682, 0.2772, 0.1226], ["Sc", 0.4164, 0.6718, 0.7283], ["O", 0.9365, 0.0602, 0.082], ["Sc", 0.1643, 0.5592, 0.8822], ["O", 0.8559, 0.4206, 0.4536], ["O", 0.4931, 0.3582, 0.8921], ["Ga", 0.478, 0.4528, 0.4975], ["O", 0.7719, 0.7259, 0.1124], ["Sc", 0.4389, 0.736, 0.4206], ["O", 0.4891, 0.2471, 0.6888], ["O", 0.5904, 0.5438, 0.0981], ["O", 0.622, 0.3769, 0.5035], ["O", 0.4034, 0.5036, 0.6352], ["O", 0.6494, 0.8474, 0.8008], ["Ga", 0.2564, 0.9902, 0.3549], ["Ga", 0.4385, 0.222, 0.984], ["Sc", 0.1574, 0.716, 0.5796], ["Ga", 0.7607, 0.3918, 0.5878], ["O", 0.5046, 0.5689, 0.3788], ["Ga", 0.905, 0.69, 0.9358], ["O", 0.8037, 0.4587, 0.2123], ["O", 0.1661, 0.7432, 0.251], ["Sc", 0.441, 0.2232, 0.2845], ["O", 0.4844, 0.0794, 0.8966], ["O", 0.4978, 0.1324, 0.4264], ["O", 0.5689, 0.3528, 0.2541], ["Sc", 0.8678, 0.4537, 0.8285], ["Ga", 0.9134, 0.1765, 0.9715], ["O", 0.705, 0.3971, 0.8883], ["O", 0.1182, 0.3312, 0.4977], ["Ga", 0.2594, 0.2557, 0.4713], ["O", 0.3541, 0.5652, 0.1819], ["O", 0.7894, 0.1273, 0.8725]]}, "run_times": ["r²SCAN and HSE06 on the channel's crystal in our DFT code (8 atoms): 8 s on 16 vCPUs (Intel Xeon).", "melt, quench and vibrations of the glass with PET-MAD, 6 runs (115 atoms): 1,742 to 2,979 s each on 4 vCPUs (AMD EPYC, Intel Xeon).", "r²SCAN relaxation of the glass in our DFT code, 6 runs (115 atoms): 110 to 466 s each on 16 vCPUs (AMD EPYC, Intel Xeon).", "levels of the glass in our DFT code, once with HSE06 and twice with dielectric-dependent PBE0, 6 runs (115 atoms): 327 to 579 s each on 16 vCPUs (AMD EPYC).", "melt and quench of the insulator on the channel with PET-MAD, 10 runs (285 atoms): 1,479 to 2,262 s each on 16 vCPUs (AMD EPYC).", "r²SCAN relaxation of the stack in our DFT code, 10 runs (381 atoms): 180 to 506 s each on 16 vCPUs (AMD EPYC, Intel Xeon)."]}